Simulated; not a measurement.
{"series": "Ions by the loss of Cp from MCpH(CO), in the gas", "what_changes": "the central atom, M", "about": "These values are gathered from the members' own records, and the series may have further members that aren't given here. A pair of members is compared in the methods that have both. The methods disagree on it if two put it in opposite orders, each by more than any stated margin, and it's otherwise too close to tell if one is within that margin. Signs are counted likewise. A percentage is null where the mean size is within the margin. Agreement between methods doesn't show that they're right.", "quantities": [{"quantity": "the threshold at 0 K of dissociative attachment, with the electron on what is lost, in eV", "methods_and_checks": ["A threshold is the least energy that an electron has to bring for the parts at rest, with no barrier or resonance calculated, and a negative one means that the step gives out energy. Single points in PySCF, in a triple-zeta basis with diffuse functions (quadruple zeta for CCSD(T)), on ωB97X-D3(BJ) structures, with a shared spin–orbit shift and, unless the value is vertical, zero-point energy. A member may never have been made. Each ion has the lowest form that any start reached. Other isomers weren't searched for, and may lie lower. Thresholds of attachment aren't checked against measurements."], "members": [{"member": "e⁻ + MoCpH(CO) → MoH(CO) + Cp⁻", "note": "CCSD(T) is unsure, since its triples move it by 0.76 eV for this value.", "ωB97M-V": 2.18, "PBE0-D3(BJ)": 2.16, "r²SCAN-D4": 2.13, "B2GP-PLYP-D3(BJ)": 2.61, "CCSD(T)": 2.44}, {"member": "e⁻ + FeCpH(CO) → FeH(CO) + Cp⁻", "note": "ωB97M-V is 0.38 eV from CCSD(T) for this value, so the main value is unsure. In the reference determinant of B2GP-PLYP-D3(BJ), FeH(CO) is a mixture of spins (⟨S²⟩ is 4.07, against 3.75 for a pure quartet), which makes B2GP-PLYP-D3(BJ) less sure.", "ωB97M-V": 1.35, "PBE0-D3(BJ)": 1.24, "r²SCAN-D4": 1.62, "B2GP-PLYP-D3(BJ)": 1.27, "CCSD(T)": 1.73}, {"member": "e⁻ + RuCpH(CO) → RuH(CO) + Cp⁻", "ωB97M-V": 1.97, "PBE0-D3(BJ)": 1.92, "r²SCAN-D4": 1.96, "B2GP-PLYP-D3(BJ)": 2.2, "CCSD(T)": 2.2}], "agreement": {"margin": 0.05, "all methods": {"on_each_member's_sign": {"agree": 3, "disagree": 0}, "on_each_pair's_order": {"agree": 3, "disagree": 0}}, "PBE0-D3(BJ) against ωB97M-V": {"on_each_member's_sign": {"agree": 3, "disagree": 0}, "on_each_pair's_order": {"agree": 3, "disagree": 0}, "mean_difference": -0.06, "mean_absolute_difference_as_percent_of_the_mean_size": 3.3, "mean_absolute_difference_in_changes_between_members_as_percent_of_their_mean_size": 10.8}, "r²SCAN-D4 against ωB97M-V": {"on_each_member's_sign": {"agree": 3, "disagree": 0}, "on_each_pair's_order": {"agree": 3, "disagree": 0}, "mean_difference": 0.07, "mean_absolute_difference_as_percent_of_the_mean_size": 6.0, "mean_absolute_difference_in_changes_between_members_as_percent_of_their_mean_size": 38.6}, "B2GP-PLYP-D3(BJ) against ωB97M-V": {"on_each_member's_sign": {"agree": 3, "disagree": 0}, "on_each_pair's_order": {"agree": 3, "disagree": 0}, "mean_difference": 0.193, "mean_absolute_difference_as_percent_of_the_mean_size": 13.5, "mean_absolute_difference_in_changes_between_members_as_percent_of_their_mean_size": 61.4}, "CCSD(T) against ωB97M-V": {"on_each_member's_sign": {"agree": 3, "disagree": 0}, "on_each_pair's_order": {"agree": 3, "disagree": 0}, "mean_difference": 0.29, "mean_absolute_difference_as_percent_of_the_mean_size": 15.8, "mean_absolute_difference_in_changes_between_members_as_percent_of_their_mean_size": 18.1}}}, {"quantity": "the threshold at 0 K of dissociative ionisation, in eV", "methods_and_checks": ["A threshold is the least energy that an electron has to bring for the parts at rest, with no barrier or resonance calculated, and a negative one means that the step gives out energy. Single points in PySCF, in a triple-zeta basis with diffuse functions (quadruple zeta for CCSD(T)), on ωB97X-D3(BJ) structures, with a shared spin–orbit shift and, unless the value is vertical, zero-point energy. A member may never have been made. Each ion has the lowest form that any start reached. Other isomers weren't searched for, and may lie lower. The check that follows covers only the members that are marked as within it. On 16 measured thresholds of dissociative ionisation (of halomethanes, three hydrides and three carbonyls), ωB97M-V is off by a mean of 0.25 eV (2.1%), which passes the limit of 3% that was set beforehand, as do its trends."], "members": [{"member": "e⁻ + MoCpH(CO) → MoH(CO)⁺ + Cp + 2 e⁻", "note": "ωB97M-V is 0.36 eV from CCSD(T) for this value, so the main value is unsure. CCSD(T) is unsure, since its triples move it by 0.93 eV for this value.", "ωB97M-V": 10.95, "PBE0-D3(BJ)": 11.0, "r²SCAN-D4": 11.02, "B2GP-PLYP-D3(BJ)": 11.45, "CCSD(T)": 11.31}, {"member": "e⁻ + FeCpH(CO) → FeH(CO)⁺ + Cp + 2 e⁻", "note": "ωB97M-V is 0.55 eV from CCSD(T) for this value, so the main value is unsure. CCSD(T) is unsure, since its triples move it by 1.14 eV for this value.", "ωB97M-V": 10.78, "PBE0-D3(BJ)": 10.86, "r²SCAN-D4": 11.63, "B2GP-PLYP-D3(BJ)": 11.11, "CCSD(T)": 11.33}, {"member": "e⁻ + RuCpH(CO) → RuH(CO)⁺ + Cp + 2 e⁻", "note": "ωB97M-V is 0.44 eV from CCSD(T) for this value, so the main value is unsure. CCSD(T) is unsure, since its triples move it by 0.76 eV for this value.", "ωB97M-V": 11.63, "PBE0-D3(BJ)": 11.67, "r²SCAN-D4": 11.8, "B2GP-PLYP-D3(BJ)": 12.19, "CCSD(T)": 12.07}], "agreement": {"margin": 0.05, "all methods": {"on_each_member's_sign": {"agree": 3, "disagree": 0}, "on_each_pair's_order": {"agree": 2, "disagree": 1}}, "PBE0-D3(BJ) against ωB97M-V": {"on_each_member's_sign": {"agree": 3, "disagree": 0}, "on_each_pair's_order": {"agree": 3, "disagree": 0}, "mean_difference": 0.0567, "mean_absolute_difference_as_percent_of_the_mean_size": 0.5, "mean_absolute_difference_in_changes_between_members_as_percent_of_their_mean_size": 4.7}, "r²SCAN-D4 against ωB97M-V": {"on_each_member's_sign": {"agree": 3, "disagree": 0}, "on_each_pair's_order": {"agree": 2, "disagree": 1}, "mean_difference": 0.363, "mean_absolute_difference_as_percent_of_the_mean_size": 3.3, "mean_absolute_difference_in_changes_between_members_as_percent_of_their_mean_size": 91.8}, "B2GP-PLYP-D3(BJ) against ωB97M-V": {"on_each_member's_sign": {"agree": 3, "disagree": 0}, "on_each_pair's_order": {"agree": 3, "disagree": 0}, "mean_difference": 0.463, "mean_absolute_difference_as_percent_of_the_mean_size": 4.2, "mean_absolute_difference_in_changes_between_members_as_percent_of_their_mean_size": 27.1}, "CCSD(T) against ωB97M-V": {"on_each_member's_sign": {"agree": 3, "disagree": 0}, "on_each_pair's_order": {"agree": 2, "disagree": 0, "too_close_to_tell": 1}, "mean_difference": 0.45, "mean_absolute_difference_as_percent_of_the_mean_size": 4.0, "mean_absolute_difference_in_changes_between_members_as_percent_of_their_mean_size": 22.4}}}, {"quantity": "the threshold at 0 K of dissociative attachment, with the electron on what remains, in eV", "methods_and_checks": ["A threshold is the least energy that an electron has to bring for the parts at rest, with no barrier or resonance calculated, and a negative one means that the step gives out energy. Single points in PySCF, in a triple-zeta basis with diffuse functions (quadruple zeta for CCSD(T)), on ωB97X-D3(BJ) structures, with a shared spin–orbit shift and, unless the value is vertical, zero-point energy. A member may never have been made. Each ion has the lowest form that any start reached. Other isomers weren't searched for, and may lie lower. Thresholds of attachment aren't checked against measurements."], "members": [{"member": "e⁻ + MoCpH(CO) → MoH(CO)⁻ + Cp", "note": "The methods disagree on the spin of MoH(CO)⁻: the singlet is lower in B2GP-PLYP-D3(BJ), by up to 0.09 eV. The relaxed MoH(CO)⁻ is taken as the quintet in every method. CCSD(T) is unsure, since its triples move it by 0.63 eV for this value. Its own record has more doubts.", "ωB97M-V": 3.05, "PBE0-D3(BJ)": 2.82, "r²SCAN-D4": 2.68, "B2GP-PLYP-D3(BJ)": 3.55, "CCSD(T)": 3.18}, {"member": "e⁻ + FeCpH(CO) → FeH(CO)⁻ + Cp", "note": "In ωB97M-V, FeH(CO)⁻ is a mixture of spins (⟨S²⟩ is 2.57, against 2.00 for a pure triplet), and no energy is corrected for that.", "ωB97M-V": 2.29, "PBE0-D3(BJ)": 2.17, "r²SCAN-D4": 2.41, "B2GP-PLYP-D3(BJ)": 2.88, "CCSD(T)": 2.48}, {"member": "e⁻ + RuCpH(CO) → RuH(CO)⁻ + Cp", "note": "The methods disagree on the spin of RuH(CO)⁻: the singlet is lower in r²SCAN-D4, by up to 0.35 eV. The relaxed RuH(CO)⁻ is taken as the triplet in every method. In the reference determinant of B2GP-PLYP-D3(BJ), RuH(CO)⁻ is a mixture of spins (⟨S²⟩ is 2.17, against 2.00 for a pure triplet), which makes B2GP-PLYP-D3(BJ) less sure.", "ωB97M-V": 2.74, "PBE0-D3(BJ)": 2.78, "r²SCAN-D4": 2.96, "B2GP-PLYP-D3(BJ)": 2.99, "CCSD(T)": 2.9}], "agreement": {"margin": 0.05, "all methods": {"on_each_member's_sign": {"agree": 3, "disagree": 0}, "on_each_pair's_order": {"agree": 2, "disagree": 1}}, "PBE0-D3(BJ) against ωB97M-V": {"on_each_member's_sign": {"agree": 3, "disagree": 0}, "on_each_pair's_order": {"agree": 2, "disagree": 0, "too_close_to_tell": 1}, "mean_difference": -0.103, "mean_absolute_difference_as_percent_of_the_mean_size": 4.8, "mean_absolute_difference_in_changes_between_members_as_percent_of_their_mean_size": 35.5}, "r²SCAN-D4 against ωB97M-V": {"on_each_member's_sign": {"agree": 3, "disagree": 0}, "on_each_pair's_order": {"agree": 2, "disagree": 1}, "mean_difference": -0.01, "mean_absolute_difference_as_percent_of_the_mean_size": 8.8, "mean_absolute_difference_in_changes_between_members_as_percent_of_their_mean_size": 77.6}, "B2GP-PLYP-D3(BJ) against ωB97M-V": {"on_each_member's_sign": {"agree": 3, "disagree": 0}, "on_each_pair's_order": {"agree": 3, "disagree": 0}, "mean_difference": 0.447, "mean_absolute_difference_as_percent_of_the_mean_size": 16.6, "mean_absolute_difference_in_changes_between_members_as_percent_of_their_mean_size": 44.7}, "CCSD(T) against ωB97M-V": {"on_each_member's_sign": {"agree": 3, "disagree": 0}, "on_each_pair's_order": {"agree": 3, "disagree": 0}, "mean_difference": 0.16, "mean_absolute_difference_as_percent_of_the_mean_size": 5.9, "mean_absolute_difference_in_changes_between_members_as_percent_of_their_mean_size": 7.9}}}]}